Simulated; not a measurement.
{"formula": "YbFe2O4", "space_group": "R-3m", "property": "relaxed structure and ground state", "method": {"name": "BLYP", "program": "dft", "in_general": "The crystal is relaxed with density functional theory in a plane-wave PAW code, using BLYP, a GGA functional, with spin. DFT starts from a learned potential's guess (PET-MAD or PET-OMat) where that lies near the starting structure, and from the starting structure too where the guess goes far. A few collinear magnetic orders are tried wherever a moment survives, and the relaxation keeps the starting symmetry unless such an order lowers it. All this is at 0 K, for perfectly ordered crystals, without zero-point energy, spin–orbit coupling, a Hubbard U or long-range dispersion forces.", "caveats": ["The ground state's runs didn't search the filling of the open d or f shell, so a state of lower energy, perhaps with a gap, may have been missed."]}, "notes": ["Yb's 4f electrons are in the valence. Functionals often place such levels poorly, and we haven't tested BLYP on them."], "values": {"volume_Å3_per_atom": 12.87, "density_g_per_cm3": 6.43, "formation_energy_eV_per_atom": -1.987, "band_gap_eV": 0.0, "magnetic_order": "ferrimagnetic", "net_spin_moment_μB_per_formula_unit": 0.48, "largest_atomic_spin_moment_μB": 3.34}, "structure": {"cell": {"a": 3.478, "c": 25.808}, "sites": [["Yb", "3a", 0, 0, 0], ["Fe", "6c", 0, 0, 0.2155], ["O", "6c", 0, 0, 0.1298], ["O", "6c", 0, 0, 0.2893]], "relaxed_in": "BLYP", "starting_structure": "a measured one from the Crystallography Open Database", "before_relaxation": {"space_group": "R-3m", "cell": {"a": 3.455, "c": 25.054}, "sites": [["Yb", "3a", 0, 0, 0], ["Fe", "6c", 0, 0, 0.215], ["O", "6c", 0, 0, 0.1292], ["O", "6c", 0, 0, 0.2925]]}}, "measured": ["Measured at an unlisted temperature: a = 3.455 Å and c = 25.054 Å (Kato et al., Zeitschrift für Kristallographie, 1975; COD 9008251). The relaxed volume is 4.4% larger. In the measured cell, the relaxed fractional coordinates put every atom within 0.08 Å of its measured place."], "notes_on_the_results": {"notes": ["Relaxed YbFe₂O₄: space group R-3m, 7 atoms in the primitive cell, 12.87 Å³ per atom, 6.43 g/cm³", "Neighbours: Yb has 6 O at 2.31 Å [YbO₆ octahedron, angles 82 to 98°]. Fe has 5 O (1 at 1.91, 3 at 2.03 and 1 at 2.21 Å) [FeO₅ trigonal bipyramid]. O1 has 4 Fe (3 at 2.03 and 1 at 2.21 Å). O2 has 1 Fe at 1.91 Å and 3 Yb at 2.31 Å. The shortest Fe–Fe distance is 3.22 Å, Yb–Yb 3.48 Å and Yb–Fe 3.65 Å.", "Formation energy: −1.987 eV per atom, from fcc Yb (space group Fm-3m), ferromagnetic bcc Fe (space group Im-3m) and O₂ molecules.", "Magnetism: ferrimagnetic, with a net moment of 0.48 μB per formula unit (μ₀M = 0.063 T). Spins are opposed in 2/3 of the Fe–Fe pairs at 3.22 Å and in 2/3 at 3.48 Å. The moments within atomic spheres, whose radii are about 0.4 of each atom's shortest bond and so grow with it, are Yb 0.47, Fe ±3.33, O1 ±0.02, O2 ±0.17 μB.", "This is the lowest state found from 15 collinear starts. On the structure relaxed from parallel spins, rougher runs with fewer k-points give the states these energies in meV per Fe, by the share of pairs that are opposed: this order (2/3 of Fe–Fe at 3.21 Å, 1/3 at 6.38 Å and none of Yb–Yb at 3.52 Å), −137; 1/3 of Fe–Fe at 3.21 Å, 2/3 at 6.38 Å and 2/3 of Yb–Yb at 3.52 Å, −133; 1/3 of Fe–Fe at 3.21 Å, 1/3 at 6.38 Å and 2/3 of Yb–Yb at 3.52 Å, −133; all of Fe–Fe at 3.21 Å, all at 6.38 Å and none of Yb–Yb at 3.52 Å, −26; parallel (0.6 μB on Yb), 0. With each relaxed and with the full k-points, this state lies 158 meV per Fe below parallel spins. The list leaves out further states, from −132 up.", "This order strains the crystal by up to 0.5% and shifts atoms by up to 0.06 Å, which is averaged out in the structure above. Before that averaging, half of Fe has 5 O at 1.91 to 2.20 Å and half has 5 O at 1.91 to 2.22 Å.", "Band gap (BLYP): none, so it is a metal. The density of states at the Fermi level, averaged over about 0.1 eV, is 1.10 per eV per atom. Its spin polarisation is 62%, in favour of the minority spin. It isn't a half-metal: the majority spin has a gap of 0.23 eV, but the Fermi level lies 0.12 eV above it."]}, "run_times": {"this_calculation": ["BLYP single point, 15 runs: from 2 s (7 atoms, 256 k-points, light settings) to 3.2 min (7 atoms, 1,058 k-points, spin-polarised) on 4 vCPUs (AMD EPYC), summing to 12 min.", "BLYP single point, 7 runs (14 atoms, spin-polarised): from 59 s (128 k-points, light settings) to 18 min (588 k-points) on 16 vCPUs, summing to 26 min.", "BLYP single point (14 atoms, 588 k-points, spin-polarised): 69 s on 32 vCPUs (AMD EPYC).", "BLYP relaxation, 6 runs (spin-polarised): from 32 s (7 atoms, 578 k-points, 9 steps) to 11 min (14 atoms, 225 k-points, 9 steps) on 16 vCPUs (AMD EPYC), summing to 24 min.", "BLYP single point, with its SCF unconverged (14 atoms, 128 k-points, spin-polarised, light settings): 1.7 min on 4 vCPUs (AMD EPYC).", "BLYP relaxation, with its SCF unconverged, 2 runs (14 atoms, 225 k-points, spin-polarised): 43 to 48 s each on 16 vCPUs (AMD EPYC).", "BLYP single point with band energies, 2 runs (14 atoms, 588 k-points, spin-polarised): 44 min (bands at 52 k-points) and 99 min (bands at 341 k-points) on 16 vCPUs.", "Together these used 53 vCPU-hours."]}}